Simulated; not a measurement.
{"formula": "CrB2", "space_group": "P6/mmm", "property": "sound speeds, the Debye temperature, and rough estimates of the thermal conductivity", "method": {"name": "Christoffel's equation for sound, starting from the crystal as relaxed in revTPSS", "program": "VASP 6.6.1", "run_in": "revTPSS", "by_quantity": ["Debye temperature, longitudinal speed of sound, transverse speed of sound: revTPSS, from the elastic constants"], "in_general": "The elastic constants, from strained cells in the ground state's own method, give the speeds and the Debye temperature. Cahill's model gives the conductivity of a glass, and Slack's formula a rough one for the crystal, with no scattering calculated and the anharmonicity guessed from Poisson's ratio. In our test on 51 measured crystals, with r²SCAN's elastic constants, Slack's was typically off by a factor of 2.6, either way. The ground state's own program gives the stresses. Our own scripts fit the elastic constants to them, and apply the published formulas."}, "values": {"longitudinal_sound_speed_of_a_polycrystal_in_km/s": 10.09, "shear_sound_speed_of_a_polycrystal_in_km/s": 6.24, "Debye_mean_of_the_sound_speeds_in_km/s": 6.85, "highest_sound_speed_in_any_direction_in_km/s": 10.82, "lowest_sound_speed_in_any_direction_in_km/s": 5.82, "acoustic_impedance_of_a_polycrystal_in_MRayl": 54.4, "Debye_temperature_from_the_elastic_constants_in_K": 1040, "least_lattice_thermal_conductivity_at_300_K_by_Cahill's_model_in_W/(m_K)": 1.88, "lattice_thermal_conductivity_at_300_K_by_Slack's_formula_in_W/(m_K)": null}, "structure": {"cell": {"a": 2.947, "c": 3.015}, "sites": [["Cr", "1a", 0, 0, 0], ["B", "2d", "1/3", "2/3", 0.5]], "relaxed_in": "revTPSS", "starting_structure": "a measured one from the Crystallography Open Database"}, "notes_on_the_results": {"notes": ["Sound, from the elastic constants by VASP's revTPSS: in a polycrystal 10.09 km/s lengthwise and 6.24 in shear, from a bulk modulus of 268 GPa, a shear modulus of 210 GPa and a density of 5.39 g/cm³. Its acoustic impedance is 54.4 MRayl.", "The three waves' speeds in km/s are 10.82, 6.82 and 5.82 along a; 9.14, 5.82 and 5.82 along c. Over all directions they range from 5.82 to 10.82.", "Debye temperature: 1040 K, from a mean speed of 6.85 km/s, which is over the single crystal's directions and weights the slowest waves most.", "Cahill's model gives 1.88 W/(m K) at 300 K for the conductivity that its lattice would have as a glass, which is roughly the least that it could have.", "In revTPSS it is a metal, whose electrons carry and scatter heat, so Slack's estimate is left out."]}, "run_times": {"this_calculation": ["The learned potential PET-OMat, finite-difference Hessian to precondition DFT's relaxation, 7 runs (6 atoms): 8 to 10 s each on 4 vCPUs (AMD EPYC), summing to 64 s.", "VASP, revTPSS relaxation in a fixed cell for the elastic constants, 7 runs (6 atoms, 7,084 k-points, spin-polarised): from 21 min to 83 min (both of those: 2 steps) on 32 vCPUs, summing to 4.0 h.", "Together these used 129 vCPU-hours."]}}